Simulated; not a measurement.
{"formula": "HfCrIn5", "space_group": "P4/mmm", "property": "magnetocrystalline anisotropy and orbital moments", "method": {"name": "r²SCAN with spin–orbit coupling, in the projected form, by second variation, summed by tetrahedra", "program": "dft", "known_error": "On 20 ferromagnetic metals in our tests, given their measured structures and orders, it had the measured easy direction for 16 and the anisotropy constant within a factor of two for 10, but another order can reverse its sign. r²SCAN has no unique form for spins that can tilt. On 60 random magnets with small cells, in the DFT code but with smearing, older PAW data and coarser k-meshes, the spin–orbit part in its multicollinear form, which we trust less, differed from the projected form's by a median of 21%, and had the other sign for 6. In the projected form, second variation came within 10% of self-consistent runs for 56 of the 58 of those that had both."}, "notes": ["With so heavy an element, second variation can be a third off a self-consistent result.", "The anisotropy is for 0 K, and includes the dipolar energy. We haven't tested the orbital moments against measurements.", "An element's sites are numbered as they come in the structure.", "The remaining notes are on the crystal's structure and ground state.", "r²SCAN puts the magnetic metals Cr, Fe and Co too low in energy beside many of their compounds, so one that has been made can seem unstable, most of all where that element is among its competing phases.", "r²SCAN can give a metal moments that are too large, or that the real one lacks, and can choose the wrong order."], "caution": "The crystal's structure or ground state is in some doubt; see the notes after the results.", "structure": {"cell": {"a": 4.514, "c": 7.661}, "sites": [["Hf", "1a", 0, 0, 0], ["Cr", "1b", 0, 0, 0.5], ["In", "1c", 0.5, 0.5, 0], ["In", "4i", 0, 0.5, 0.2881]], "relaxed_in": "r²SCAN", "starting_structure": "a guess, made by putting other elements into a known structure and scaling its cell"}, "values": {"anisotropy_constant_MJ_per_m3": -0.13, "anisotropy_energy_meV_per_magnetic_atom": -0.13, "easy_plane_at_right_angles_to": "c", "direction_is_clear_of_the_k_point_error": false, "orbital_moments_μB": {"spins along c": {"Cr": -0.031, "In2": -0.003}, "spins along a": {"Cr": -0.006, "In2": -0.002}}}, "ground_state": {"method": "r²SCAN", "program": "dft", "energy_above_hull_meV_per_atom": 85, "magnetic_order": "antiferromagnetic", "kind_of_order_is_decided_in_this_method": false}, "notes_on_the_results": {"notes": ["In the calculated order, spins are parallel out to 6.38 Å, and opposed in all of the Cr–Cr pairs at 7.66 Å and in all at 8.89 Å. The real crystal's pattern can be another.", "Spin–orbit coupling is added to the collinear state by second variation. In r²SCAN the spin moments within atomic spheres are Cr ±3.45, In2 ±0.03 μB.", "The spins come out lying in the plane at right angles to c. Along c they cost 0.126 meV per magnetic atom more, so K = −0.129 MJ/m³, to within about 0.073 from the k-points and how they are summed. K is too near its error, so which direction is easier isn't settled.", "In meV per magnetic atom, the energy along a less that along c is made of −0.219 from spin–orbit coupling in second variation with smearing, +0.142 from removing the smearing and −0.049 from the dipolar fields between the atoms (without a sample's shape). Half the change in each element's spin–orbit energy is Hf −0.312, Cr +0.153, In −0.200. That splits what two elements cause together equally between them, and would add up to the first part if second order were exact. Here the shares add up to −0.360, which is far from it, so they are at best a rough guide to which element causes the anisotropy.", "Orbital moments are means over a site's atoms, projected on orthogonalised (Löwdin) atomic orbitals, in second variation, and positive where parallel to the atom's spin.", "The dipolar part is summed over the spin density of the run without spin–orbit coupling. It leaves out each atom's field on itself, taking an atom to be all the points that lie nearest to it. With touching spheres as the atoms, it would be −0.052 meV per magnetic atom, in place of −0.049.", "In its projected form, r²SCAN sees the spin density only along the direction that is being tested, so a tilt of the spins away from that direction has no exchange field.", "By the DFT code's own check, second variation's spin–orbit part may be off even in sign, through terms of higher order in the coupling or too coarse a k-mesh.", "The finest k-mesh has 3,456 points. The directions' energies are summed on it by tetrahedra, which have no smearing but converge more slowly with the k-mesh. The density, the spin and orbital moments and the elements' shares have a Gaussian smearing of 0.1 eV. The PAW data and the cutoff, of 528 eV, are the defaults of the DFT code.", "The remaining notes are on the crystal's structure and ground state.", "The magnetic order is undecided, since the lowest states are too close to rank with confidence.", "Against the structure on which the magnetic orders were first compared, the lowest one's relaxation strains the crystal by up to 3.7%."]}, "run_times": {"this_property": ["r²SCAN single point (14 atoms, 128 k-points, spin-polarised): 22 s on 8 vCPUs (Intel Xeon).", "NumPy and SciPy, dipolar sum over the spin density: 8 s on 8 vCPUs (Intel Xeon).", "r²SCAN single point with force-theorem magnetic anisotropy, continued from the converged state, 3 runs (14 atoms, 128 k-points, spin-polarised): from 52 s to 7.8 min (3,456-point k-mesh for the non-self-consistent bands) on 8 vCPUs (Intel Xeon), summing to 11 min.", "Together these used 95 vCPU-minutes."]}}